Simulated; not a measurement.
{"formula": "Rb2SnS3", "space_group": "P-1", "property": "Mössbauer parameters", "of": {"nucleus": "119Sn"}, "method": {"name": "r²SCAN+rVV10", "program": "dft", "known_error": "In our tests its isomer shifts missed 27 measured ones by 0.12 mm/s on average, and its splittings were typically a quarter off, and too large for tin(II)."}, "notes": ["The parameters are for atoms at rest. Velocities are for the γ ray of 23.87 keV. The splitting has the sign of eQVzz, for the excited level's tabulated quadrupole moment Q of −132 mb (Stone, IAEA, INDC(NDS)-0833, 2021).", "The isomer shift is against CaSnO₃ or SnO₂, from the density at the nucleus by a straight line that is fitted to the measured shifts of 27 sites. How well it ranks similar crystals hasn't been tested.", "Spin–orbit coupling is left out, which can move the gradients at and beside Sn. In our tests it moved some heavy elements' by next to nothing, and Bi's in Bi₂Se₃ by over half.", "Where the asymmetry is near 1, the signs and Vzz's axis say little.", "The remaining notes are on the crystal's structure and ground state.", "The gap in r²SCAN+rVV10 is typically 20 to 30% too narrow, by our tests."], "structure": {"cell": {"a": 6.92, "b": 7.627, "c": 8.519, "alpha": 74.32, "beta": 71.17, "gamma": 66.33}, "sites": [["Rb", "2i", 0.0824, 0.2036, 0.1354], ["Rb", "2i", 0.3512, 0.5424, 0.309], ["Sn", "2i", 0.3603, 0.062, 0.6929], ["S", "2i", 0.1576, 0.386, 0.7223], ["S", "2i", 0.274, 0.9507, 0.4831], ["S", "2i", 0.3775, 0.8186, 0.9293]], "relaxed_in": "r²SCAN+rVV10", "starting_structure": "a calculated one from the Alexandria database"}, "values": {"sites": {"Sn": {"isomer_shift_mm_per_s": 1.29, "quadrupole_splitting_mm_per_s": 1.36, "Vzz_1e21_V_per_m2": -14.5, "asymmetry": 0.92, "Vzz_axis": "at 29° to its shortest bond (to S)"}}}, "ground_state": {"method": "r²SCAN+rVV10", "program": "dft", "energy_above_hull_meV_per_atom": 0, "magnetic_order": "none"}, "notes_on_the_results": {"notes": ["By Löwdin's projections, Sn's valence shell holds 1.15 s and 2.04 p electrons, of which the p orbital along the axis of Vzz holds 0.71 electrons, and the two across it 0.66 each on average. These counts move charge from anions to cations, so they compare only between sites with like neighbours, and to about 0.03 electron. In our tests an imbalance of under 0.2 electron followed the gradient poorly. In a few test crystals an s electron was worth about +3.6 mm/s of shift, and a p electron −0.4."]}, "run_times": {"this_property": ["r²SCAN+rVV10 single point with electric field gradients (12 atoms, 120 k-points): 6 s on 16 vCPUs (AMD EPYC).", "r²SCAN+rVV10 single point (12 atoms, 120 k-points): 8 s on 16 vCPUs (AMD EPYC).", "Together these used 3.7 vCPU-minutes."]}}